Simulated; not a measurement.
{"formula": "LiBaLaCl6", "space_group": "P-31c", "property": "spin–orbit splittings at the band edges", "method": {"name": "r²SCAN with spin–orbit coupling", "program": "dft", "known_error": "In our tests on 11 semiconductors with no atom heavier than tellurium, r²SCAN's split-off energies were typically 5% under the measured ones (in Carrier and Wei, arXiv:cond-mat/0403409), while its gaps are usually too narrow, and its spin splittings have had only one test against measurement (Sakano et al., arXiv:1205.3005)."}, "notes": ["The bands, and so the gap, were made self-consistent with spin–orbit coupling, with no atom moved.", "The crystal has an inversion, which with time reversal keeps every level twofold, so no band's spins are split.", "The remaining notes are on the crystal's structure and ground state.", "The gap of a halide in r²SCAN+rVV10 is typically 25 to 35% too narrow, by our tests."], "values": {"r²SCAN_gap_without_the_coupling_eV": 5.27, "r²SCAN_gap_with_the_coupling_eV": 5.18, "valence_top_at": "Γ", "conduction_bottom_at": "M", "valence_spin_splitting_meV": 0, "valence_spin_splitting_coefficient_α_eV_Å": 0, "conduction_spin_splitting_meV": 0, "conduction_spin_splitting_coefficient_α_eV_Å": 0}, "structure": {"cell": {"a": 6.907, "c": 13.181}, "sites": [["Li", "2c", "1/3", "2/3", 0.25], ["Ba", "2b", 0, 0, 0], ["La", "2d", "2/3", "1/3", 0.25], ["Cl", "12i", 0.0223, 0.3728, 0.1344]], "relaxed_in": "r²SCAN+rVV10", "starting_structure": "a calculated one from the Alexandria database"}, "ground_state": {"method": "r²SCAN+rVV10", "program": "dft", "energy_above_hull_meV_per_atom": 112, "magnetic_order": "none"}, "notes_on_the_results": {"notes": ["Without the coupling, neither edge is a threefold level that lies clear of the other bands, so no split-off energy is given."]}, "run_times": {"this_property": ["r²SCAN single point, 2 runs (18 atoms): 9 s (32 k-points) and 11 s (75 k-points) on 4 vCPUs (Intel Xeon).", "r²SCAN single point with band energies, 2 runs (18 atoms, 32 k-points): 9 s (bands at 22 k-points) and 18 s (bands at 25 k-points) on 16 vCPUs (Intel Xeon).", "r²SCAN+SOC single point with band energies (18 atoms, 32 k-points, with a search for the band edges over many further k-points): 18 s on 16 vCPUs (Intel Xeon).", "Together these used 13 vCPU-minutes."]}}